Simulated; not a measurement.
{"formula": "Pr11Ni4In9", "space_group": "Cmmm", "property": "orbital make-up of the electronic states", "method": {"name": "r²SCAN, with Löwdin's projections of the states", "program": "our DFT code", "known_error": "In our tests on 61 crystals, our DFT code and VASP agreed within 0.05 eV on a centre and 1 point on a share nine times in ten, but another choice of orbitals often changes a share by 10 to 60% of itself, and typically moves a centre by 0.1 eV, or by 0.3 for an early metal's d and 0.7 for a metal's p."}, "notes": ["Our DFT code projects the states on free atoms' orbitals, made orthogonal by Löwdin's method, and our own script averages over energy, so counts and shares are approximate.", "A shell's centre is the mean energy of the middle 80% of its filled states, over all its element's atoms, and its marks are the means around their 10% and 90% points. Its count includes its share of the bonds, so a formally empty shell has one too.", "Energies are from the Fermi level, and states are counted down to −12 eV, or −17 for Pr 5d, In 5s and In 5p. A shell may have gaps between its marks, so its centre is a mean and needn't be a level. Weight in a distant band can pull a mark far out, and the centre too.", "Densities of states are of both spins, and are converged to about 5%, except beside narrow peaks and in dips. Those at the Fermi level are averaged over about 0.1 eV, so beside a steep edge they take in its tail.", "The rest of the states lies in shells that aren't named, such as most elements' outer s, or in no orbital, as between the atoms. Most metals' empty p shells aren't projected on, so their neighbours' counts and shares take in part of that weight.", "The d shell of Pr is wide enough to take in part of the neighbours' states, so its weight in the filled states and at the Fermi level can be too high.", "These states are calculated without spin–orbit coupling, which would split In 5p.", "The remaining notes are on the crystal's structure and ground state.", "Pr is calculated as trivalent, with its 4f electrons held in the core, so their moment and levels are left out. Its PAW file is pslibrary's, regenerated with an added f projector that was set by agreement with VASP."], "values": {"filled_shells": {"Pr 5d": {"electrons_per_atom": 2.3, "centre_eV": -1.83, "lower_mark_eV": -4.9, "upper_mark_eV": -0.3}, "Ni 3d": {"electrons_per_atom": 8.9, "centre_eV": -1.77, "lower_mark_eV": -2.3, "upper_mark_eV": -1.1}, "In 5s": {"electrons_per_atom": 1.2, "centre_eV": -5.59, "lower_mark_eV": -6.9, "upper_mark_eV": -3.3}, "In 5p": {"electrons_per_atom": 2.1, "centre_eV": -1.78, "lower_mark_eV": -4.3, "upper_mark_eV": -0.4}}, "states_at_the_fermi_level_per_eV_per_atom": 0.59, "mean_states_per_eV_per_atom_in_ranges_from_the_fermi_level": {"−1.5 to 0 eV": 0.83, "−0.3 to 0 eV": 0.65, "0 to 0.3 eV": 0.55, "0 to 1.5 eV": 0.71}, "shares_at_the_fermi_level_percent": {"Pr 5d": 59, "In 5p": 22, "Ni 3d": 9, "In 5s": 2, "the rest": 8}, "states_at_the_fermi_level_per_eV_per_atom_of_its_element": {"Pr 5d": 0.77, "Ni 3d": 0.31, "In 5s": 0.035, "In 5p": 0.35}}, "structure": {"cell": {"a": 14.902, "b": 22.326, "c": 3.799}, "sites": [["Pr", "2a", 0, 0, 0], ["Pr", "4g", 0.3134, 0, 0], ["Pr", "4i", 0, 0.1625, 0], ["Pr", "4i", 0, 0.3748, 0], ["Pr", "8p", 0.2473, 0.1694, 0], ["Ni", "8q", 0.1538, 0.3984, 0.5], ["In", "2c", 0.5, 0, 0.5], ["In", "8q", 0.1015, 0.2659, 0.5], ["In", "8q", 0.1515, 0.0692, 0.5]], "relaxed_in": "r²SCAN", "starting_structure": "a calculated one from the Materials Project"}, "ground_state": {"method": "r²SCAN", "program": "our DFT code", "energy_above_hull_meV_per_atom": 0, "magnetic_order_without_4f_moments": "none"}, "notes_on_the_results": {"notes": ["Within 1.5 eV of the Fermi level the density of states, per eV and atom and averaged over about 0.1 eV, is highest (1.44) at the lower end of that range. Within 1.5 eV of the Fermi level it is lowest (0.54) at +0.25 eV."]}, "run_times": {"this_property": ["Our DFT code, r²SCAN single point with density of states (24 atoms, 81 k-points, 612-point k-mesh for the density of states): 2.4 min on 16 vCPUs (AMD EPYC)."]}}